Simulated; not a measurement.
{"subject": "A step of wet etching: the Zr–N bond of Zr(OH)₃–NH₂, attacked in water by HF₂⁻, with 3 further water molecules", "context": "The cluster is a free molecule that stands for one site of the oxidised surface of a nitride of Zr, with no lattice to hold it. A metal starts with at most four neighbours here, fewer than it has in many solids, and so may react far more easily than its film. Its levels include its uptake of water, which is taken to be fast, so they aren't like for like with a nonmetal's. It can take up only the case's own few waters, which it shares with any second metal, so it may still have too few. The etchant is met in buffered and dilute HF. Clusters and etchants are crossed systematically, so this needn't be a workable etch, and one step's rate isn't a film's etch rate.", "cluster_smiles": "[OH][Zr:1]([OH])([OH])[NH2:2]", "etchant_smiles": "[F-:3].F", "numbered_atoms": "1 is the centre, 2 leaves it, and 3 or an atom like it attacks. Protons on N, O, S and halogens are free to move, so the names are of the starting forms.", "total_charge": -1, "method": {"search": "A learned potential (OrbMol-v2), with a correction for the solvent that we fitted to DFT, searched at random for the complexes, intermediates and saddles, with protons passing directly or by way of the other molecules. It kept only paths on which the named etchant breaks the named bond, though a water may bind the centre too, and which leave the cluster's other bonds whole. So an attack by another of the molecules, on another bond or on a capping group may be faster. Most of that search ran on a quicker network that we taught to copy the potential, which then refined the lowest. A second search tried more of the waters on each metal, and other ways of sharing them and their protons, at the minima and saddles of the likelier paths, and a third did so again at those that then seemed to decide the barrier. DFT converged those that seemed clearly lower, and ωB97M-V chose among them. B3LYP-D4 binds each of a metal's ligands about 10 kJ/mol more weakly than ωB97M-V. That, and its liking for H₃O⁺, were then allowed for in choosing those forms, the paths and the side wells. All structures are closed shells, so no path by way of radicals, or of the solid's own electrons and holes, was searched.", "structures_and_vibrations": "B3LYP-D4 in PySCF, in a C-PCM continuum of water with SMD's radii (but at least 2 Å for metals), then converged the lowest candidates, followed each saddle downhill to both its ends by relaxations in short steps, and gave the vibrations, by differences of its forces. Its basis is def2-SVP on H to F, and def2-TZVP on heavier atoms without the main groups' f functions, with diffuse functions on N, chalcogens and halogens. Every structure, vibration and energy here is from DFT or beyond. ", "energies": "Final energies are single points by PySCF, in the def2-TZVPD basis with density fitting, in SMD's continuum of water at 25 °C, with SMD18's radii for Br and I and at least 2 Å for each metal. Elements past Kr have def2's scalar-relativistic core potentials, and there is no other relativity, no spin–orbit coupling and no counterpoise correction. The second continuum is C-PCM, with 1.2 times the van der Waals radii (1.32 Å for H, and at least 2.4 Å for metals) and no surface tensions. The values in a vacuum are on the same structures. There most ions with two or more negative charges don't bind their last electrons, which only the basis holds in. CCSD(T) is a composite estimate of its basis limit in a vacuum, with ωB97M-V's solvation energy added: Hartree–Fock in quadruple zeta, MP2's correlation extrapolated from triple and quadruple zeta (both by PySCF), and Psi4's DLPNO-CCSD(T) less its local MP2 in triple zeta, with its normal cut-offs, but for a tight one on pairs and looser ones on triples. The bases are jun-cc-pV(n+d)Z for H, B to F and Al to Cl, cc-pwCVnZ for the d block, and aug-cc-pwCVnZ less its highest diffuse shell for the heavier p block, with core potentials from Cu on. The d block's outer cores and the heavier p block's d shells are correlated, and other cores are frozen. On 14 small reactions of ours, the local approximation was 0.014 eV (0.6% of their mean size) from canonical CCSD(T) on average, and at most 0.04 eV (3%), and bound every complex a little too weakly.", "charges_and_bond_orders": "Charges, Wiberg's bond orders (both in intrinsic atomic orbitals) and frontier levels are ωB97M-V's in SMD. Atoms are numbered by their lines in that point's own structure, and angles are in degrees.", "free_energies": "A free energy adds to each method's energy the zero-point and thermal terms of a rigid rotor and harmonic oscillator, with Grimme's free-rotor entropy for soft modes, at 1 mol/L. Each state is the lowest arrangement that was found for it, with no symmetry number or entropy of conformers, so values are for one bond. Changes of conformer and of hydrogen bonds, the moves of protons away from an intermediate's centre or within the reactants' and products' complexes, and a metal's uptake of water are all taken to be fast.", "barriers_and_rates": "The barrier is the largest rise in free energy along the path, from the separate reactants, their complex, or any intermediate that is reached before that rise's top. B3LYP-D4, with estimated thermal terms, judges which minima off the path are so reached. But where such a minimum seemed deep enough to raise the barrier, and its way in lay within about 30 kJ/mol of that top, ωB97M-V at 25 °C settles it for all methods. Every method's barrier is along the path that is lowest by ωB97M-V, which needn't be its own lowest. Rates are Eyring's, with no tunnelling or recrossing. The continuum is that of pure water at 25 °C at every temperature, which is a rough stand-in for a hot or concentrated bath, and its own entropy is counted in the energy. Bringing molecules together costs a gas's entropy here, so a barrier from the separate reactants probably grows too fast with temperature, by roughly 15 kJ/mol in 100 K, and these rates give no reliable activation energy."}, "known_errors": "These calculations missed their check against measurements, in every method. On 31 measured rates of molecules in water, ωB97M-V's barriers are 13 kJ/mol (17%) off on average, which is over a hundredfold in rate. It orders 49 of 53 clearly different pairs of molecules' rates rightly, but its differences are about as far off as the measured ones are large. Against 19 etch rates of Si, Ge and their compounds, each taken as one site's barrier, it's 27 kJ/mol (30%) off, and orders only 16 of 21 clear pairs rightly, so it doesn't predict selectivities. Its 22 activation energies are 30 kJ/mol (51%) too low on average. No molecule tested an oxidation, fluoride's attack on Si, or any bond of Si or Ge but Si–O, and nothing tested HfO₂, ZrO₂, a low-k film or any III–V compound but AlN. For metals, ωB97M-V's barriers are 15 kJ/mol (29%) too low on average for eight exchanges on dissolved Al and Ga. Against nine etch rates of metals' oxides they are 44 (54%) too low, and order only 8 of 14 clear pairs rightly. In our own tests, three new searches in place of the one, with an earlier and less thorough way of following them up, moved 102 barriers by 4 kJ/mol (6%) on average, 13 of them by over 10, and by at most 26. Converging and vibrating the structures again in a triple-zeta basis on every atom moved 21 smaller cases' barriers by 1.2 kJ/mol (1.4%) on average, and by at most 4. The forces leave out the grid's response. Adding it, on a finer grid, moved 34 structures' free energies by 0.3 kJ/mol on average (0.4% of a typical barrier), and by at most 3.", "separate_reactants": {"about": "The zero of every level is the cluster alone at 1 mol/L, and the etchant together with its waters at 1 mol/L, each in the continuum. The cluster's form has NH₃(Zr) and O(Zr) in place of the named form's NH₂(Zr) and OH(Zr), since none was found that is clearly lower by ωB97M-V. Its metal has taken up no more water there, so the other levels include any that it then binds. The etchant's waters are arranged as in a further search, for forms with fewer hydrogen bonds, whose softer vibrations lower the free energy. ", "cluster": {"centre": "Zr2", "centre's_charge": 1.72, "centre's_neighbours": [{"atoms": "Zr2–N1", "group": "NH₃, which leaves", "length_ang": 2.323, "bond_order": 0.39, "charge": -0.81, "hydrogen_bonds_accepted": 0}, {"atoms": "Zr2–O3", "group": "OH", "length_ang": 2.021, "bond_order": 0.81, "charge": -0.9, "hydrogen_bonds_accepted": 0, "angle_from_the_leaving_atom": 111}, {"atoms": "Zr2–O4", "group": "O", "length_ang": 1.826, "bond_order": 1.63, "charge": -0.95, "hydrogen_bonds_accepted": 0, "angle_from_the_leaving_atom": 104}, {"atoms": "Zr2–O5", "group": "OH", "length_ang": 2.02, "bond_order": 0.81, "charge": -0.9, "hydrogen_bonds_accepted": 0, "angle_from_the_leaving_atom": 111}], "highest_filled_eV": -10.44, "lowest_empty_eV": 0.612}, "etchant_with_its_waters": {"molecules": "HF₂⁻ + 3 H₂O", "highest_filled_eV": -11.33, "imaginary_modes_counted_as_real_per_cm": ["52i"]}}, "mechanism": "binding first: the metal takes a new group, beside its waters or in place of one, and the bond breaks afterwards", "lowest_path_found": [{"point": "the reactants' complex", "molecules": "ZrH₁₀NO₅⁺ + 2 F⁻ + H₂O", "free_energy_at_25_C_kJ_per_mol": {"ωB97M-V": -85.0, "PBE0-D3(BJ)": -70.8, "r²SCAN-D4": -87.3, "LC-ωPBE-D3(BJ)": -82.1, "ωB97M-V in C-PCM": -116.7}, "energy_without_thermal_terms_by_ωB97M-V_kJ_per_mol": -164.8, "centre": "Zr2", "centre's_charge": 1.71, "centre's_neighbours": [{"atoms": "Zr2–N5", "group": "NH₃, which leaves", "length_ang": 2.387, "bond_order": 0.34, "charge": -0.82, "hydrogen_bonds_accepted": 0}, {"atoms": "Zr2–O1", "group": "OH", "length_ang": 1.995, "bond_order": 0.89, "charge": -0.85, "hydrogen_bonds_accepted": 0, "angle_from_the_leaving_atom": 85}, {"atoms": "Zr2–O3", "group": "OH", "length_ang": 2.014, "bond_order": 0.84, "charge": -0.86, "hydrogen_bonds_accepted": 0, "angle_from_the_leaving_atom": 165}, {"atoms": "Zr2–O4", "group": "OH", "length_ang": 2.001, "bond_order": 0.87, "charge": -0.85, "hydrogen_bonds_accepted": 0, "angle_from_the_leaving_atom": 91}, {"atoms": "Zr2–O9", "group": "OH₂", "length_ang": 2.288, "bond_order": 0.34, "charge": -0.74, "hydrogen_bonds_accepted": 0, "angle_from_the_leaving_atom": 81}, {"atoms": "Zr2–O10", "group": "OH₂", "length_ang": 2.26, "bond_order": 0.37, "charge": -0.77, "hydrogen_bonds_accepted": 0, "angle_from_the_leaving_atom": 79}]}, {"point": "saddle 1", "what": "Between the two ends of its descents, Zr2–F6 forms.", "unstable_mode_per_cm": "114i", "that_mode_mostly_changes": ["Zr2–F6"], "free_energy_at_25_C_kJ_per_mol": {"ωB97M-V": -53.5, "PBE0-D3(BJ)": -35.1, "r²SCAN-D4": -57.5, "LC-ωPBE-D3(BJ)": -46.8, "ωB97M-V in C-PCM": -81.8}, "energy_without_thermal_terms_by_ωB97M-V_kJ_per_mol": -143.9, "centre": "Zr2", "centre's_charge": 1.73, "centre's_neighbours": [{"atoms": "Zr2–N5", "group": "NH₃, which leaves", "length_ang": 2.422, "bond_order": 0.32, "charge": -0.8, "hydrogen_bonds_accepted": 0}, {"atoms": "Zr2–O1", "group": "OH", "length_ang": 2.01, "bond_order": 0.84, "charge": -0.86, "hydrogen_bonds_accepted": 0, "angle_from_the_leaving_atom": 98}, {"atoms": "Zr2–O3", "group": "OH", "length_ang": 2.033, "bond_order": 0.79, "charge": -0.9, "hydrogen_bonds_accepted": 0, "angle_from_the_leaving_atom": 156}, {"atoms": "Zr2–O4", "group": "OH", "length_ang": 1.999, "bond_order": 0.9, "charge": -0.83, "hydrogen_bonds_accepted": 0, "angle_from_the_leaving_atom": 79}, {"atoms": "Zr2–F6", "group": "F", "length_ang": 2.863, "bond_order": 0.1, "charge": -0.73, "hydrogen_bonds_accepted": 3, "angle_from_the_leaving_atom": 129}, {"atoms": "Zr2–O9", "group": "OH₂", "length_ang": 2.293, "bond_order": 0.33, "charge": -0.75, "hydrogen_bonds_accepted": 0, "angle_from_the_leaving_atom": 76}, {"atoms": "Zr2–O10", "group": "OH₂", "length_ang": 2.307, "bond_order": 0.33, "charge": -0.77, "hydrogen_bonds_accepted": 0, "angle_from_the_leaving_atom": 74}]}, {"point": "intermediate 1", "what": "an intermediate with the bond whole, and a new group other than water on the metal", "molecules": "ZrH₈NO₄F + F⁻ + 2 H₂O", "free_energy_at_25_C_kJ_per_mol": {"ωB97M-V": -124.4, "PBE0-D3(BJ)": -106.8, "r²SCAN-D4": -122.8, "LC-ωPBE-D3(BJ)": -118.7, "ωB97M-V in C-PCM": -159.8}, "energy_without_thermal_terms_by_ωB97M-V_kJ_per_mol": -198.5, "centre": "Zr2", "centre's_charge": 1.71, "centre's_neighbours": [{"atoms": "Zr2–N5", "group": "NH₃, which leaves", "length_ang": 2.421, "bond_order": 0.3, "charge": -0.81, "hydrogen_bonds_accepted": 0}, {"atoms": "Zr2–O1", "group": "OH", "length_ang": 2.021, "bond_order": 0.82, "charge": -0.88, "hydrogen_bonds_accepted": 0, "angle_from_the_leaving_atom": 90}, {"atoms": "Zr2–O3", "group": "OH", "length_ang": 2.026, "bond_order": 0.8, "charge": -0.9, "hydrogen_bonds_accepted": 0, "angle_from_the_leaving_atom": 82}, {"atoms": "Zr2–O4", "group": "OH", "length_ang": 1.997, "bond_order": 0.89, "charge": -0.88, "hydrogen_bonds_accepted": 0, "angle_from_the_leaving_atom": 168}, {"atoms": "Zr2–F6", "group": "F", "length_ang": 2.053, "bond_order": 0.54, "charge": -0.61, "hydrogen_bonds_accepted": 1, "angle_from_the_leaving_atom": 79}, {"atoms": "Zr2–O10", "group": "OH₂", "length_ang": 2.317, "bond_order": 0.3, "charge": -0.75, "hydrogen_bonds_accepted": 0, "angle_from_the_leaving_atom": 79}]}, {"point": "saddle 2", "what": "Between the two ends of its descents, Zr2–F7 forms.", "unstable_mode_per_cm": "114i", "that_mode_mostly_changes": ["Zr2–F7"], "free_energy_at_25_C_kJ_per_mol": {"ωB97M-V": -97.0, "PBE0-D3(BJ)": -73.3, "r²SCAN-D4": -96.3, "LC-ωPBE-D3(BJ)": -87.0, "ωB97M-V in C-PCM": -126.9}, "energy_without_thermal_terms_by_ωB97M-V_kJ_per_mol": -181.2, "centre": "Zr2", "centre's_charge": 1.73, "centre's_neighbours": [{"atoms": "Zr2–N5", "group": "NH₃, which leaves", "length_ang": 2.409, "bond_order": 0.32, "charge": -0.8, "hydrogen_bonds_accepted": 0}, {"atoms": "Zr2–O1", "group": "OH", "length_ang": 2.041, "bond_order": 0.79, "charge": -0.89, "hydrogen_bonds_accepted": 0, "angle_from_the_leaving_atom": 77}, {"atoms": "Zr2–O3", "group": "OH", "length_ang": 2.012, "bond_order": 0.82, "charge": -0.9, "hydrogen_bonds_accepted": 0, "angle_from_the_leaving_atom": 85}, {"atoms": "Zr2–O4", "group": "OH", "length_ang": 2.062, "bond_order": 0.75, "charge": -0.91, "hydrogen_bonds_accepted": 0, "angle_from_the_leaving_atom": 159}, {"atoms": "Zr2–F6", "group": "F", "length_ang": 2.042, "bond_order": 0.56, "charge": -0.61, "hydrogen_bonds_accepted": 1, "angle_from_the_leaving_atom": 80}, {"atoms": "Zr2–F7", "group": "F", "length_ang": 2.849, "bond_order": 0.1, "charge": -0.67, "hydrogen_bonds_accepted": 3, "angle_from_the_leaving_atom": 66}, {"atoms": "Zr2–O10", "group": "OH₂", "length_ang": 2.366, "bond_order": 0.28, "charge": -0.75, "hydrogen_bonds_accepted": 0, "angle_from_the_leaving_atom": 121}]}, {"point": "intermediate 2", "what": "an intermediate with the bond whole, and a new group other than water on the metal", "molecules": "ZrH₆NO₃F₂⁻ + 3 H₂O", "free_energy_at_25_C_kJ_per_mol": {"ωB97M-V": -151.8, "PBE0-D3(BJ)": -133.1, "r²SCAN-D4": -148.3, "LC-ωPBE-D3(BJ)": -145.9, "ωB97M-V in C-PCM": -196.7}, "energy_without_thermal_terms_by_ωB97M-V_kJ_per_mol": -227.7, "centre": "Zr2", "centre's_charge": 1.76, "centre's_neighbours": [{"atoms": "Zr2–N5", "group": "NH₃, which leaves", "length_ang": 2.422, "bond_order": 0.3, "charge": -0.81, "hydrogen_bonds_accepted": 0}, {"atoms": "Zr2–O1", "group": "OH", "length_ang": 2.05, "bond_order": 0.73, "charge": -0.86, "hydrogen_bonds_accepted": 1, "angle_from_the_leaving_atom": 175}, {"atoms": "Zr2–O3", "group": "OH", "length_ang": 2.061, "bond_order": 0.69, "charge": -0.88, "hydrogen_bonds_accepted": 1, "angle_from_the_leaving_atom": 82}, {"atoms": "Zr2–O4", "group": "OH", "length_ang": 2.08, "bond_order": 0.67, "charge": -0.88, "hydrogen_bonds_accepted": 1, "angle_from_the_leaving_atom": 89}, {"atoms": "Zr2–F6", "group": "F", "length_ang": 2.039, "bond_order": 0.59, "charge": -0.63, "hydrogen_bonds_accepted": 0, "angle_from_the_leaving_atom": 81}, {"atoms": "Zr2–F7", "group": "F", "length_ang": 2.042, "bond_order": 0.59, "charge": -0.63, "hydrogen_bonds_accepted": 0, "angle_from_the_leaving_atom": 83}]}, {"point": "saddle 3", "what": "Between the two ends of its descents, Zr2–N5 breaks.", "unstable_mode_per_cm": "101i", "that_mode_mostly_changes": ["Zr2–N5"], "free_energy_at_25_C_kJ_per_mol": {"ωB97M-V": -107.3, "PBE0-D3(BJ)": -89.6, "r²SCAN-D4": -106.6, "LC-ωPBE-D3(BJ)": -99.1, "ωB97M-V in C-PCM": -140.2}, "energy_without_thermal_terms_by_ωB97M-V_kJ_per_mol": -182.5, "centre": "Zr2", "centre's_charge": 1.8, "centre's_neighbours": [{"atoms": "Zr2–N5", "group": "NH₃, which leaves", "length_ang": 3.111, "bond_order": 0.08, "charge": -0.84, "hydrogen_bonds_accepted": 1}, {"atoms": "Zr2–O1", "group": "OH", "length_ang": 2.045, "bond_order": 0.72, "charge": -0.88, "hydrogen_bonds_accepted": 1, "angle_from_the_leaving_atom": 74}, {"atoms": "Zr2–O3", "group": "OH", "length_ang": 1.996, "bond_order": 0.87, "charge": -0.86, "hydrogen_bonds_accepted": 0, "angle_from_the_leaving_atom": 170}, {"atoms": "Zr2–O4", "group": "OH", "length_ang": 2.068, "bond_order": 0.67, "charge": -0.88, "hydrogen_bonds_accepted": 1, "angle_from_the_leaving_atom": 71}, {"atoms": "Zr2–F6", "group": "F", "length_ang": 2.051, "bond_order": 0.56, "charge": -0.61, "hydrogen_bonds_accepted": 1, "angle_from_the_leaving_atom": 97}, {"atoms": "Zr2–F7", "group": "F", "length_ang": 2.019, "bond_order": 0.61, "charge": -0.62, "hydrogen_bonds_accepted": 0, "angle_from_the_leaving_atom": 72}]}, {"point": "the products' complex", "molecules": "ZrH₄O₄F₂²⁻ + NH₄⁺ + 2 H₂O", "free_energy_at_25_C_kJ_per_mol": {"ωB97M-V": -139.6, "PBE0-D3(BJ)": -121.8, "r²SCAN-D4": -139.7, "LC-ωPBE-D3(BJ)": -134.8, "ωB97M-V in C-PCM": -182.8}, "energy_without_thermal_terms_by_ωB97M-V_kJ_per_mol": -215.2, "centre": "Zr2", "centre's_charge": 1.75, "centre's_neighbours": [{"atoms": "Zr2–N5", "group": "NH₄, which leaves", "length_ang": 4.014, "bond_order": 0, "charge": -0.63, "hydrogen_bonds_accepted": 0}, {"atoms": "Zr2–O1", "group": "OH", "length_ang": 2.108, "bond_order": 0.61, "charge": -0.9, "hydrogen_bonds_accepted": 1}, {"atoms": "Zr2–O3", "group": "OH", "length_ang": 2.128, "bond_order": 0.58, "charge": -0.9, "hydrogen_bonds_accepted": 1}, {"atoms": "Zr2–O4", "group": "OH", "length_ang": 2.092, "bond_order": 0.66, "charge": -0.96, "hydrogen_bonds_accepted": 0}, {"atoms": "Zr2–F6", "group": "F", "length_ang": 2.054, "bond_order": 0.57, "charge": -0.65, "hydrogen_bonds_accepted": 0}, {"atoms": "Zr2–F7", "group": "F", "length_ang": 2.058, "bond_order": 0.56, "charge": -0.65, "hydrogen_bonds_accepted": 0}, {"atoms": "Zr2–O10", "group": "OH", "length_ang": 2.099, "bond_order": 0.62, "charge": -0.9, "hydrogen_bonds_accepted": 1}]}], "barrier": {"at_25_C_kJ_per_mol": {"ωB97M-V": 44.4, "PBE0-D3(BJ)": 43.4, "r²SCAN-D4": 41.7, "LC-ωPBE-D3(BJ)": 46.8, "ωB97M-V in C-PCM": 56.5}, "range_over_the_methods_kJ_per_mol": 14.8, "that_range_as_percent_of_ωB97M-V's_barrier": 33, "by_ωB97M-V_it_runs": "from intermediate 2 to saddle 3", "its_parts_by_ωB97M-V_kJ_per_mol": {"energy_in_a_vacuum": 22.3, "the_continuum": 22.9, "zero_point_energy": -1.4, "thermal_enthalpy": -0.6, "minus_T_times_entropy": 1.2}, "the_same_rise_by_the_structures'_B3LYP-D4_kJ_per_mol": 49.8}, "rates": [{"celsius": 25, "barrier_by_ωB97M-V_kJ_per_mol": 44.4, "log10_of_the_rate_per_second_with_1_mol_per_L_of_etchant": {"ωB97M-V": 5.0, "PBE0-D3(BJ)": 5.2, "r²SCAN-D4": 5.5, "LC-ωPBE-D3(BJ)": 4.6, "ωB97M-V in C-PCM": 2.9}}, {"celsius": 80, "barrier_by_ωB97M-V_kJ_per_mol": 44.7, "log10_of_the_rate_per_second_with_1_mol_per_L_of_etchant": {"ωB97M-V": 6.3, "PBE0-D3(BJ)": 6.4, "r²SCAN-D4": 6.7, "LC-ωPBE-D3(BJ)": 5.9, "ωB97M-V in C-PCM": 4.5}}], "net_reaction": {"about": "That bond's reaction with the neutral reagent, between separate molecules in the continuum with no explicit water, each at 1 mol/L but for water, which is pure. The form of [NH2][Zr]([OH])([OH])[OH] that is used has NH₃(Zr) and O(Zr) in place of the named form's NH₂(Zr) and OH(Zr), since none was found that is clearly lower by ωB97M-V. Against eight measured equilibria, ωB97M-V's net reactions are 28 kJ/mol (109%) too favourable for the four in which HF replaces a borate's OH, and 6 (47%) off on average for the rest. Against the NBS tables (Wagman et al., J. Phys. Chem. Ref. Data 11, Suppl. 2, 1982), ωB97M-V in SMD hydrates a lone HF 14 kJ/mol (43%) too weakly, and a water 4 kJ/mol (16%) too strongly, which by itself makes the side with HF too high.", "smiles": "F + [NH2][Zr]([OH])([OH])[OH] >> N + [OH][Zr]([OH])([OH])[F]", "free_energy_at_25_C_kJ_per_mol": {"ωB97M-V": -121.6, "PBE0-D3(BJ)": -114.5, "r²SCAN-D4": -119.2, "LC-ωPBE-D3(BJ)": -122.5, "CCSD(T)": -98.1, "ωB97M-V in C-PCM": -130.4}, "energy_without_thermal_terms_by_ωB97M-V_kJ_per_mol": -105.6}, "other_saddles_or_held_points": {"about": "These are the structures' own B3LYP-D4 energies, with no thermal terms, above the reactants' complex. None is on the paths above.", "list": [{"between": ["the products' complex", "intermediate 1"], "is_a_saddle": true, "energy_kJ_per_mol": 20.1, "changing_bonds_ang": ["Zr–N 3.16"]}]}, "starts_in_the_search": 9384, "series": ["M(OH)₃–NH₂, in which what changes is the element M", "Zr(OH)₃–NH₂ with each etchant"], "structures_ang": {"the separate cluster": ["N -1.681 -0.225 0.005", "Zr 0.607 0.172 0.065", "O 1.585 -1.410 0.855", "O 0.767 1.619 1.166", "O 1.312 0.626 -1.773", "H -2.062 -0.425 0.936", "H -2.203 0.583 -0.354", "H 1.989 -1.422 1.735", "H -1.929 -1.023 -0.591", "H 1.614 1.505 -2.043"], "the reactants' complex": ["O 0.299 -0.731 2.780", "Zr -0.425 0.495 1.384", "O 0.233 2.278 2.050", "O -2.355 0.557 1.913", "N -0.793 -1.504 0.132", "F 1.908 -1.884 -0.692", "F 0.831 1.636 -2.052", "O 1.058 -0.880 -3.017", "O -1.146 1.428 -0.578", "O 1.466 0.413 0.149", "H 0.357 -1.690 2.878", "H 1.085 2.709 1.901", "H -3.136 0.896 1.456", "H -1.372 -1.364 -0.700", "H 0.110 -1.886 -0.192", "H -1.253 -2.227 0.691", "H 0.958 0.062 -2.745", "H 1.391 -1.320 -2.196", "H -0.406 1.550 -1.279", "H -1.917 1.051 -1.026", "H 1.721 -0.532 -0.164", "H 1.386 0.943 -0.693"], "saddle 1": ["O 0.464 -1.291 2.365", "Zr -0.496 -0.125 1.038", "O -0.385 1.753 1.808", "O -2.314 -0.309 1.851", "N -1.427 -1.897 -0.326", "F 2.086 1.103 0.911", "F 0.612 0.251 -2.617", "O 2.082 2.273 -1.493", "O -1.073 0.914 -0.922", "O 1.200 -0.841 -0.353", "H 1.361 -1.641 2.272", "H 0.542 2.036 1.690", "H -2.976 -1.007 1.764", "H -0.898 -2.078 -1.182", "H -1.449 -2.780 0.192", "H -2.391 -1.707 -0.611", "H -1.084 1.880 -0.849", "H 2.109 1.906 -0.574", "H -0.449 0.688 -1.705", "H 1.585 1.589 -1.994", "H 1.059 -0.541 -1.298", "H 1.844 -0.175 0.033"], "intermediate 1": ["O -0.599 -3.118 0.242", "Zr 0.021 -1.197 0.336", "O 1.514 -1.439 1.684", "O 1.103 -1.053 -1.336", "N -1.298 -0.859 2.338", "F -1.738 -0.513 -0.473", "F 0.365 2.667 -1.226", "O 1.826 1.221 -2.798", "O -1.987 1.722 -2.031", "O 0.319 1.073 0.696", "H -0.297 -3.849 0.798", "H 1.548 -1.347 2.644", "H 1.408 -0.288 -1.872", "H -2.300 -0.816 2.132", "H -1.173 -1.606 3.027", "H -1.062 0.016 2.813", "H 2.752 1.473 -2.672", "H 1.303 1.841 -2.212", "H -1.127 2.142 -1.782", "H -1.986 0.896 -1.506", "H 0.346 1.738 -0.080", "H 1.060 1.296 1.278"], "saddle 2": ["O -1.972 1.233 1.838", "Zr -1.112 -0.068 0.521", "O -1.409 0.867 -1.236", "O -2.903 -1.058 0.780", "N 0.626 1.566 0.852", "F 0.074 -1.093 1.829", "F 1.267 -0.571 -0.964", "O 2.730 -1.307 1.114", "O 0.950 1.164 -2.864", "O -0.750 -1.997 -0.800", "H -2.859 1.023 2.162", "H -0.726 1.090 -1.897", "H -3.037 -1.843 0.229", "H 0.350 2.514 0.585", "H 1.422 1.302 0.267", "H 0.961 1.614 1.817", "H 1.926 -1.325 1.668", "H 2.339 -1.034 0.249", "H 1.179 0.500 -2.158", "H 1.432 1.968 -2.621", "H -0.664 -2.835 -0.319", "H 0.175 -1.709 -1.051"], "intermediate 2": ["O 1.259 -0.405 2.070", "Zr -0.074 -1.196 0.728", "O 0.931 -0.688 -0.999", "O -1.280 0.494 0.598", "N -1.550 -2.297 -0.845", "F -1.446 -1.930 2.045", "F 0.791 -3.044 0.801", "O -1.067 2.721 -0.851", "O 1.578 1.943 -1.288", "O 2.254 2.093 1.444", "H 1.960 -0.928 2.483", "H 0.832 -1.073 -1.880", "H -2.040 0.597 1.189", "H -1.978 -1.644 -1.506", "H -1.065 -3.002 -1.408", "H 1.907 1.209 1.715", "H -1.639 2.625 -1.626", "H -1.196 1.878 -0.324", "H 0.677 2.335 -1.229", "H 1.397 0.970 -1.221", "H -2.319 -2.781 -0.373", "H 2.069 2.120 0.478"], "saddle 3": ["O -1.415 -0.394 0.455", "Zr -0.636 1.404 -0.131", "O -2.156 2.681 -0.332", "O -0.580 0.677 -2.065", "N 1.696 -0.642 -0.373", "F -0.325 1.885 1.839", "F 1.055 2.433 -0.530", "O 1.824 0.251 2.365", "O -1.322 -1.908 -2.064", "O -0.373 -1.604 2.688", "H -1.483 -1.094 -0.222", "H -2.769 2.663 -1.081", "H -0.052 1.048 -2.786", "H 1.545 -1.630 -0.157", "H 2.697 -0.527 -0.546", "H -0.806 -1.202 1.893", "H 1.143 0.951 2.414", "H 1.788 0.000 1.410", "H -0.999 -0.976 -2.191", "H -0.521 -2.453 -2.070", "H 1.232 -0.473 -1.270", "H 0.456 -1.089 2.756"], "the products' complex": ["O 0.403 -0.573 1.399", "Zr 1.800 0.334 0.106", "O 1.277 -1.136 -1.341", "O 2.374 1.905 1.363", "N -2.112 0.427 -0.786", "F 3.227 -0.837 1.006", "F 3.218 0.887 -1.278", "O -1.149 -2.049 -1.792", "O -2.114 -0.073 2.036", "O 0.319 1.641 -0.605", "H 0.669 -1.374 1.872", "H 1.785 -1.161 -2.164", "H 3.176 1.845 1.899", "H -2.381 0.298 0.209", "H -1.213 0.989 -0.793", "H -1.913 -0.508 -1.204", "H -0.201 -1.752 -1.615", "H -1.300 -2.789 -1.185", "H -2.132 0.715 2.598", "H -1.140 -0.243 1.850", "H -2.855 0.905 -1.304", "H 0.262 2.548 -0.271"]}, "run_times": ["search by a learned potential (OrbMol-v2) plus a model of solvation, 7 runs (10 to 22 atoms): 28 to 2,400 s each on 16 vCPUs (AMD EPYC, Intel Xeon).", "convergence of saddles, with the descents to their ends, by B3LYP-D4 in C-PCM water, in PySCF, 6 runs (22 atoms): 478 to 721 s each on 8 vCPUs (AMD EPYC, Intel Xeon).", "relaxation of the lowest candidates by B3LYP-D4 in C-PCM water, in PySCF, 4 runs (22 atoms): 275 to 499 s each on 8 vCPUs (AMD EPYC, Intel Xeon).", "vibrations by B3LYP-D4 in C-PCM water, in PySCF, 9 runs (22 atoms): 419 to 794 s each on 16 vCPUs (AMD EPYC, Intel Xeon).", "def2-TZVPD single points in PySCF, in four functionals in SMD water, and in ωB97M-V also in C-PCM and a vacuum, 16 runs (2 to 22 atoms): 11 to 859 s each on 4 vCPUs (AMD EPYC, Intel Xeon).", "search by a learned potential (OrbMol-v2) plus a model of solvation, 4 runs (2 to 10 atoms): 11 to 240 s each on 4 vCPUs (AMD EPYC).", "relaxation of the lowest candidates by B3LYP-D4 in C-PCM water, in PySCF, 8 runs (2 to 12 atoms): 12 to 132 s each on 4 vCPUs (AMD EPYC, Intel Xeon).", "vibrations by B3LYP-D4 in C-PCM water, in PySCF, 7 runs (2 to 12 atoms): 7 to 189 s each on 4 vCPUs (AMD EPYC, Intel Xeon)."]}